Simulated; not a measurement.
{"formula": "HoPdBi", "space_group": "F-43m", "property": "point defect", "of": {"defect": "O on Bi's site"}, "method": {"name": "HSE06 supercell at one k-point, with the atoms held where r²SCAN left them after a search in PBEsol, and corrected for its size", "program": "VASP 6.6.1, with our DFT code for the band gap and the permittivities, and pydefect 0.10.1 for the correction", "known_error": "Twenty donors' levels were 0.13 eV from measured ones on average, but the eight deeper than 0.1 eV were 0.3 off and the worst 1.2; those tests had no host whose gap r²SCAN closes."}, "notes": ["This method can miss carriers that trap themselves on low-spin Co in its oxides, so it may miss one on Pd here, and a shallow level may in truth be deep.", "The remaining notes are on the crystal's structure and ground state.", "Ho is calculated as trivalent, with its 4f electrons held in the core, so their moment and levels are left out. Its PAW file is pslibrary's, regenerated with an added f projector that was set by agreement with VASP.", "The ground state's values with spin–orbit coupling are our DFT code's without it, plus the changes that VASP finds in r²SCAN, since our DFT code can't add it with our PAW files that hold 4f electrons in the core."], "caution": "Some of these results are doubtful; see the notes after them.", "structure": {"cell": {"a": 6.65}, "sites": [["Ho", "4a", 0, 0, 0], ["Pd", "4c", 0.25, 0.25, 0.25], ["Bi", "4b", 0.5, 0.5, 0.5]], "relaxed_in": "r²SCAN", "starting_structure": "a calculated one from the Materials Project"}, "values": {"host_band_gap_eV": 0.14, "stable_charges": null, "transition_levels": [{"charges": "0/-1", "above_valence_band_eV": null, "below_conduction_band_eV": null}]}, "ground_state": {"method": "r²SCAN", "program": "our DFT code", "energy_above_hull_meV_per_atom": 0, "magnetic_order_without_4f_moments": "none"}, "notes_on_the_results": {"notes": ["Charges from +1 to −1 were calculated, in a supercell of 48 atoms whose images lie 11.5 Å apart. There, at one mean-value k-point, away from Γ, VASP relaxed eleven defect structures with PBEsol, and then, with r²SCAN, the best at each charge that the defect held. A relaxation stops, often at its first step in the second functional, once it is predicted to gain under 4 meV more in the first or 8 meV in the second, and that gain is counted. One that runs out of steps may have up to 50 meV left. The size correction (after Kumagai and Oba) uses a static permittivity of 20, from our DFT code's perturbation theory with r²SCAN. That functional gives this crystal next to no gap, so the permittivity is a rough one, from a coarse k-mesh that avoids the points of high symmetry.", "VASP then ran HSE06 on two of the defect's structures and on the perfect cell, with the atoms held. Those are the states that were stable in r²SCAN or might become so, and the hybrid hasn't tested any other charge. The valence-band top is the perfect cell's highest level, moved by r²SCAN's step from its k-point to the true top, and the gap of 0.1 eV is HSE06's by our DFT code. Spin–orbit coupling is left out, and may narrow that gap by up to about 1 eV. The 4f electrons of Ho are held in the core, so any band edge, level or trapping that they would bring is left out.", "As the Fermi level rises through the gap, the defect's charge seems to go from 0 to −1. (0/−1) isn't settled, and came out shallow: no deeper state of its hole was found, and a hydrogen-like model with a calculated band mass of 0.24 free-electron masses binds it by under 0.01 eV. No positive state was found to be stable in the gap.", "Counting from the valence-band top, the study from r²SCAN's energies, in the same gap, has (0/−1) shallow, under 0.01 eV from the valence-band top by a hydrogen-like model. Not all of that study's levels are settled.", "At a charge of −1, it has 3 Ho at 2.17 Å and 1 Pd at 3.07 Å, where Bi had 4 Pd at 2.88 Å and 6 Ho at 3.33 Å (of which 3 Ho are now 4.54 to 4.60 Å away and 3 Pd are now 3.16 to 4.63 Å away), and lies 1.7 Å off the site.", "With so narrow a gap in r²SCAN the bands are far from parabolic, so the band mass is rough, and so is a shallow level's depth. Only the nearest neighbours are listed, so longer bonds may be left out.", "The study in r²SCAN has this doubt. By a count of its electrons it could be a donor, but no run at a positive charge gave a state that is counted. r²SCAN's valence band lies above HSE06's, and may cover a donor level. So any level near that band may be wrong, and a positive charge may be stable.", "In r²SCAN the crystal's bands meet or nearly do, so its step to the valence-band top is rough.", "The remaining notes are on the crystal's structure and ground state.", "The ground state's bands, in r²SCAN, touch or overlap only slightly, and that functional can close a real gap."]}, "run_times": {"this_property": ["Our DFT code, r²SCAN single point, 2 runs (3 atoms): 5 s (5×5×5 k-mesh) and 10 s (14×14×14 k-mesh) on 4 vCPUs (AMD EPYC).", "Our DFT code, HSE06 single point (3 atoms, 6×6×6 k-mesh): 10 s on 16 vCPUs (AMD EPYC).", "Our DFT code, HSE06 single point with band energies, 3 runs (3 atoms, 6×6×6 k-mesh, bands at 2 k-points): 25 to 27 s each on 16 vCPUs (AMD EPYC), summing to 77 s.", "Our DFT code, r²SCAN single point with band energies (3 atoms, 6×6×6 k-mesh, bands at 4 k-points): 7 s on 4 vCPUs (AMD EPYC).", "Our DFT code, r²SCAN DFPT permittivity and Born charges with their ground state (3 atoms, 5×5×5 k-mesh): 34 s on 4 vCPUs (AMD EPYC).", "Our DFT code, r²SCAN DFPT Γ-point phonons with their ground state (3 atoms, 5×5×5 k-mesh): 57 s on 4 vCPUs (AMD EPYC).", "pydefect, finite-size charge corrections, 12 runs: 2 s each on 4 vCPUs (AMD EPYC), summing to 24 s.", "Its runs, timed or not, include those on the perfect crystal, and the semilocal search for the defect's structures."]}}